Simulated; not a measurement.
{"series": "Core levels after a step on amorphous SiO₂ with 4.1 OH per nm²: SiH₂I₂ loses one I after another, the first as it arrives from the gas", "what_changes": "the number of ligands already lost", "about": "These values are gathered from the members' own records, and the series may have further members that aren't given here. A pair of members is compared in the methods that have both. The methods disagree on it if two put it in opposite orders, each by more than any stated margin, and it's otherwise too close to tell if one is within that margin. Signs are counted likewise. A percentage is null where the mean size is within the margin. Agreement between methods doesn't show that they're right.", "quantities": [{"quantity": "Si 2p3/2 binding energy from the clean face's vacuum level, in eV", "methods_and_checks": ["Plane-wave PAW DFT in VASP 6.6.1, as the difference of total energies with and without a core hole, corrected on a surface for the hole's periodic images. Each functional takes the same structure, which r²SCAN+rVV10 in our DFT code relaxed, mostly from a learned potential's proposal. Each element's binding energies are tied to one measured line, so the functionals' agreement on their size shows little, and it's their changes between members that test them. The runs have a frozen core, and on our test molecules r²SCAN's 2p shifts of Al, Si, P and S were on average 6 to 7% larger than all-electron PySCF's, by up to 0.6 eV, and some metals' were off by as large a share or more. A small shift whose initial- and final-state parts nearly cancel can be off by a larger one. A member with unlike atoms of an element gives the sort that its note names. Unless the quantity names an element, that atom can be of another element from one member to the next, as the one that binds comes first. Outside metals each face has its own zero, its vacuum level, so a change of binding energy between faces includes that of their potentials, and spectra wouldn't show it as it stands. Members can differ in their site and coverage, and their own records have the known errors."], "members": [{"member": "0", "note": "2p3/2 of Si in H2ISi, bonded to 2 H and I, and to O of the surface; its sort is unchecked against measurements", "r²SCAN": 107.98, "HSE06": 108.02, "PBEsol": 107.84}, {"member": "1", "note": "2p3/2 of Si in SiH2, bonded to 2 H, and to 2 O of the surface; its sort is unchecked against measurements", "r²SCAN": 108.22, "HSE06": 108.26, "PBEsol": 108.06}], "agreement": {"margin": 0.1, "all methods": {"on_each_member's_sign": {"agree": 2, "disagree": 0}, "on_each_pair's_order": {"agree": 1, "disagree": 0}}, "HSE06 against r²SCAN": {"on_each_member's_sign": {"agree": 2, "disagree": 0}, "on_each_pair's_order": {"agree": 1, "disagree": 0}, "mean_difference": 0.04, "mean_absolute_difference_as_percent_of_the_mean_size": 0.0, "mean_absolute_difference_in_changes_between_members_as_percent_of_their_mean_size": 0.0}, "PBEsol against r²SCAN": {"on_each_member's_sign": {"agree": 2, "disagree": 0}, "on_each_pair's_order": {"agree": 1, "disagree": 0}, "mean_difference": -0.15, "mean_absolute_difference_as_percent_of_the_mean_size": 0.1, "mean_absolute_difference_in_changes_between_members_as_percent_of_their_mean_size": 8.3}}}, {"quantity": "shift from the substrate's own line, of a surface atom that the species has changed, in eV", "methods_and_checks": ["Plane-wave PAW DFT in VASP 6.6.1, as the difference of total energies with and without a core hole, corrected on a surface for the hole's periodic images. Each functional takes the same structure, which r²SCAN+rVV10 in our DFT code relaxed, mostly from a learned potential's proposal. Each element's binding energies are tied to one measured line, so the functionals' agreement on their size shows little, and it's their changes between members that test them. The runs have a frozen core, and on our test molecules r²SCAN's 2p shifts of Al, Si, P and S were on average 6 to 7% larger than all-electron PySCF's, by up to 0.6 eV, and some metals' were off by as large a share or more. A small shift whose initial- and final-state parts nearly cancel can be off by a larger one. A member with unlike atoms of an element gives the sort that its note names. Unless the quantity names an element, that atom can be of another element from one member to the next, as the one that binds comes first. Outside metals each face has its own zero, its vacuum level, so a change of binding energy between faces includes that of their potentials, and spectra wouldn't show it as it stands. Members can differ in their site and coverage, and their own records have the known errors."], "members": [{"member": "0", "note": "1s of surface O bonded to Si, and to Si of the species; its sort is unchecked against measurements", "r²SCAN": 0.08, "HSE06": 0.07, "PBEsol": 0.11}, {"member": "1", "note": "1s of surface O bonded to Si, and to Si of the species; its sort is unchecked against measurements", "r²SCAN": 0.15, "HSE06": 0.16, "PBEsol": 0.18}], "agreement": {"margin": 0.1, "all methods": {"on_each_member's_sign": {"agree": 1, "disagree": 0, "too_close_to_tell": 1}, "on_each_pair's_order": {"agree": 0, "disagree": 0, "too_close_to_tell": 1}}, "HSE06 against r²SCAN": {"on_each_member's_sign": {"agree": 1, "disagree": 0, "too_close_to_tell": 1}, "on_each_pair's_order": {"agree": 0, "disagree": 0, "too_close_to_tell": 1}, "mean_difference": 0.0, "mean_absolute_difference_as_percent_of_the_mean_size": 8.7, "mean_absolute_difference_in_changes_between_members_as_percent_of_their_mean_size": null}, "PBEsol against r²SCAN": {"on_each_member's_sign": {"agree": 1, "disagree": 0, "too_close_to_tell": 1}, "on_each_pair's_order": {"agree": 0, "disagree": 0, "too_close_to_tell": 1}, "mean_difference": 0.03, "mean_absolute_difference_as_percent_of_the_mean_size": 26.1, "mean_absolute_difference_in_changes_between_members_as_percent_of_their_mean_size": null}}}]}